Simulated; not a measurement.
{"formula": "Bi2In4S9", "space_group": "P-3c1", "property": "point defect", "of": {"defect": "N on S's site", "site": ["S", "12g", 0.0343, 0.3829, 0.919]}, "method": {"name": "r²SCAN supercell at one k-point, searched from several starting structures in PBEsol, corrected for its size, and set against HSE06's band edges", "program": "VASP 6.6.1, with our DFT code for the band edges and the permittivity, and pydefect 0.10.1 for the correction", "known_error": "Twenty-four acceptors' levels were 0.26 eV from measured ones on average, and mostly too deep; formation energies were 0.5 eV off for Schottky and Frenkel pairs, nearly all in halides, and a like calculation of neutral oxygen vacancies was 0.8 eV off."}, "notes": ["The remaining notes are on the crystal's structure and ground state.", "Without spin–orbit coupling, the gap in r²SCAN of a compound of Pb, Bi or Po can be far wider than the real one, as it is in PbTe and Bi₂Te₃.", "With spin–orbit coupling a gap in r²SCAN is usually too narrow, so it needn't be nearer the real one than the gap without."], "caution": "Some of these results are doubtful; see the notes after them.", "values": {"host_band_gap_eV": 1.95, "stable_charges": [3, 2, 1, -1], "further_charges_may_be_stable": true, "transition_levels": [{"charges": "+3/+2", "above_valence_band_eV": 0.1, "below_conduction_band_eV": 1.85}, {"charges": "+2/+1", "above_valence_band_eV": 0.61, "below_conduction_band_eV": 1.34}, {"charges": "+1/-1", "above_valence_band_eV": 0.76, "below_conduction_band_eV": 1.19}], "formation_energy_with_fermi_level_at_valence_band_top_eV": {"+3": 1.48, "+2": 1.59, "+1": 2.2, "-1": 3.71}, "formation_energy_with_fermi_level_in_mid_gap_eV": 2.74, "growth_for_these_energies": {"favours_the_defect": "most", "chemical_potentials_from_elements_at_0_K_eV": {"N": -1.03, "S": -0.73}, "in_equilibrium_with": ["the phases into which the crystal would decompose, in its place", "elemental Bi", "N₂ gas at 1000 K and 1 bar", "solid In₂S₃ from the Materials Project", "solid BiInS₃ (structure by analogy)"]}, "unpaired_electrons": {"+3": 0, "+2": 1, "+1": 0, "-1": 0}}, "structure": {"cell": {"a": 6.765, "c": 18.208}, "sites": [["Bi", "4c", 0, 0, 0.146], ["In", "4d", "1/3", "2/3", 0.0199], ["In", "4d", "1/3", "2/3", 0.3154], ["S", "6f", 0.32, 0, 0.25], ["S", "12g", 0.0343, 0.3829, 0.919]], "relaxed_in": "r²SCAN", "starting_structure": "a calculated one from the Alexandria database"}, "ground_state": {"method": "r²SCAN", "program": "our DFT code", "energy_above_hull_meV_per_atom": 54, "magnetic_order": "none"}, "notes_on_the_results": {"notes": ["Charges from +3 to −1 were calculated, in a supercell of 90 atoms whose images lie 11.7 Å apart. There, at one mean-value k-point, away from Γ, VASP relaxed 17 defect structures with PBEsol, and then, with r²SCAN, the best at each charge that the defect held. A relaxation stops, often at its first step in the second functional, once it is predicted to gain under 4 meV more in the first or 8 meV in the second, and that gain is counted. One that runs out of steps may have up to 50 meV left. The size correction (after Kumagai and Oba) uses a static permittivity of 25 to 29 by axis. Of two sites it is on the one that is lowest at a charge of −1, by 0.06 eV in PBEsol. Its other charges were started only there, and on another site its levels may differ.", "Aligned by the mean electrostatic potential, HSE06's valence-band top lies 0.26 eV below r²SCAN's, and its conduction-band bottom 0.10 eV above r²SCAN's, whose gap is 1.59 eV with the supercell's settings. These values leave out spin–orbit coupling, which narrows the ground state's gap by 0.22 eV. Unless it is said below, a deep level stays put while those edges move, so its depth changes by that edge's shift.", "The level (+1/−1) is where those two charges cross, but the charge 0 may be stable between them, since the search for a trapped hole found only one that has at most a quarter of its orbital on any one atom, and whose depth this method can't give. The charge of +1 may not be stable at all, since the state at a charge of 0 may lie lower.", "At a charge of −1, it has 3 In at 2.22 to 2.33 Å and 1 Bi at 2.28 Å, where S had 3 In at 2.59 to 2.73 Å and 1 Bi at 2.75 Å. At a charge of +1, it has 1 S at 1.77 Å, 2 In at 2.25 Å and 1 Bi at 2.42 Å, where S had 3 In at 2.59 to 2.73 Å and 1 Bi at 2.75 Å (of which 1 In is now 4.64 Å away), and lies 1.7 Å off the site, and one Bi atom has moved 0.7 Å towards the defect's site. At a charge of +2, with one unpaired electron and 74% of the atoms' spin on one N and one S, it has 1 S at 1.65 Å and 2 In at 2.24 to 2.27 Å, where S had 3 In at 2.59 to 2.73 Å and 1 Bi at 2.75 Å (of which 1 Bi is now 3.29 Å away and 1 In is now 4.85 Å away), and lies 2.0 Å off the site, and one S atom has moved 0.8 Å off its site. At a charge of +3, it has 1 S at 1.61 Å and 2 In at 2.27 to 2.32 Å, where S had 3 In at 2.59 to 2.73 Å and 1 Bi at 2.75 Å (of which 1 Bi is now 3.48 Å away and 1 In is now 4.90 Å away), and lies 2.0 Å off the site, and one S atom has moved 0.9 Å off its site.", "These energies put the crystal 54 meV per atom above its competing phases of other formulas, so it is taken as level with them, which narrows the chemical potentials' range or fixes them.", "That near the valence-band top, and at so high a charge, (+3/+2) may not lie in the gap at all, given the error of the correction for the cell's size.", "These further numbers aren't settled. A state at a charge of 0 isn't counted, since a carrier might trap itself more deeply. If it is counted, then by r²SCAN's own states, at +3, +2, +1, 0 and −1, (0/−1) lies 0.04 eV inside the valence band. A carrier in a wide orbital is counted from its band edge there, and moves with it from r²SCAN to HSE06. The energy of a hole in a wide orbital depends on the cell. At its one k-point, the perfect crystal's highest filled level lies 0.13 eV below the valence-band top. At a charge of 0 the search for a trapped hole found one that is bound by 0.12 eV, but only 16% of it lies on its leading atom. The distortion that traps the hole costs 0.22 eV, so that its light would peak at 1.61 eV.", "N₂ is taken as no richer than at 1000 K and 1 bar, and all else is at 0 K. No growth is in equilibrium with so unstable a crystal. Its own atoms' chemical potentials are on average 0.05 eV higher than those that are used, and one element's may be many times that, which would shift the formation energies, but not the levels.", "The level (+3/+2) lies inside r²SCAN's own valence band, and would leave the gap if it moved with that edge to HSE06's. At a charge of +2 and +3 it has moved so far that it is really an interstitial beside a vacancy. Only the nearest neighbours are listed, so longer bonds may be left out.", "The remaining notes are on the crystal's structure and ground state.", "Another structure of this formula, a measured one (COD 2107395) in space group P2_1/m, lies 48 meV per atom below the crystal.", "The ground state's band edges weren't searched for again with spin–orbit coupling, so its gap with that may be too wide."]}, "run_times": {"this_property": ["Our DFT code, r²SCAN single point (30 atoms, 36 k-points): 20 s on 4 vCPUs (AMD EPYC).", "Our DFT code, HSE06 single point with band energies (30 atoms, 36 k-points, bands at 2 k-points): 3.6 min on 32 vCPUs (AMD EPYC).", "Our DFT code, r²SCAN single point with band energies (30 atoms, 36 k-points, bands at 4 k-points): 18 s on 16 vCPUs (AMD EPYC).", "Our DFT code, r²SCAN DFPT Γ-point phonons, permittivity and Born charges with their ground state (30 atoms, 36 k-points, further k-points of its own for the field's response): 2.3 min on 16 vCPUs (AMD EPYC).", "pydefect, finite-size charge corrections, 26 runs: 2 to 6 s each on 4 vCPUs (AMD EPYC), summing to 76 s.", "Its runs, timed or not, include those on the perfect crystal, and any on an element, but not those behind its hull of competing phases."]}}